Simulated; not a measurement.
{"formula": "SrHfS3", "space_group": "Pnma", "property": "point defect", "of": {"defect": "Sr on Hf's site"}, "method": {"name": "DD-RSH-CAM supercell at one k-point, with the atoms held where r²SCAN left them after a search in PBEsol, and corrected for its size", "program": "VASP 6.6.1, with our DFT code for the band gap and the permittivities, and pydefect 0.10.1 for the correction", "known_error": "This sort of defect wasn't checked systematically, but donors' levels deeper than 0.1 eV were 0.4 eV from measured ones on average, and anion vacancies' 0.2 eV."}, "notes": ["Charges from 0 to −2 were calculated, in a supercell of 60 atoms whose images lie 9.8 Å apart. There, at one mean-value k-point, away from Γ, VASP relaxed ten defect structures with PBEsol, and then, with r²SCAN, the best at each charge that the defect held. A relaxation stops, often at its first step in the second functional, once it is predicted to gain under 4 meV more in the first or 8 meV in the second, and that gain is counted. One that runs out of steps may have up to 50 meV left. The size correction (after Kumagai and Oba) uses a static permittivity of 36 to 40 by axis.", "This Sr has no valence electron left to give once the defect's charge is −2, so at 0 the further holes are on the host's atoms. Only the nearest neighbours are listed, so longer bonds may be left out.", "The remaining notes are on the crystal's structure and ground state.", "The gap in r²SCAN is typically 20 to 30% too narrow, by our tests.", "With spin–orbit coupling a gap in r²SCAN is usually too narrow, so it needn't be nearer the real one than the gap without."], "caution": "The crystal's structure or ground state is in some doubt; see the notes after the results.", "values": {"host_band_gap_eV": 2.59, "stable_charges": [0, -2], "further_charges_may_be_stable": true, "transition_levels": [{"charges": "0/-2", "above_valence_band_eV": 1.15, "below_conduction_band_eV": 1.44}]}, "structure": {"cell": {"a": 7.088, "b": 9.746, "c": 6.741}, "sites": [["Sr", "4c", 0.0768, 0.25, 0.4768], ["Hf", "4a", 0, 0, 0], ["S", "4c", 0.4823, 0.25, 0.5941], ["S", "8d", 0.1981, 0.548, 0.694]], "relaxed_in": "r²SCAN", "starting_structure": "a calculated one from the Materials Project"}, "ground_state": {"method": "r²SCAN", "program": "our DFT code", "energy_above_hull_meV_per_atom": 7, "magnetic_order": "none"}, "notes_on_the_results": {"notes": ["VASP then ran DD-RSH-CAM on four of the defect's structures and on the perfect cell, with the atoms held. Those are the states that were stable in r²SCAN or might become so, and the hybrid hasn't tested any other charge. The valence-band top is the perfect cell's highest level, moved by r²SCAN's step from its k-point to the true top, and the gap of 2.6 eV is DD-RSH-CAM's by our DFT code. These values leave out spin–orbit coupling, which narrows the ground state's gap by 0.11 eV. DD-RSH-CAM's share of exact exchange falls from 100% at short range to 14% at long range, which is the inverse of the crystal's electronic permittivity, and is half way between at 0.4 Å. Where a band edge is made of d levels whose shell isn't full, DD-RSH-CAM's gap can be far too wide: by 1 to 3 eV in the monoxides from MnO to NiO (Liu et al., 2020, J. Phys.: Condens. Matter 32, 015502). In our tests it is 0.7 eV too wide in TiO₂, whose shell is empty, and in LiCoO₂, whose cobalt has no moment, it is 6.5 eV where HSE06 gives 4.2.", "As the Fermi level rises through the gap, the defect's charge goes from 0 to −2. (0/−2) lies 1.15 eV above the valence-band top and 1.44 eV below the conduction-band bottom. It takes more than one electron at once (negative U), and there the charge −1 lies 0.47 eV higher. No positive state was found to be stable in the gap.", "Counting from the valence-band top, the study from r²SCAN's energies, in HSE06's gap of 2.3 eV, has (0/−2) at 0.88 eV. That puts (0/−2) 1.44 eV below HSE06's conduction-band bottom.", "At a charge of −2, it has 6 S at 2.78 Å, where Hf had 6 S at 2.52 to 2.55 Å. At a charge of 0, it has 6 S at 2.75 to 3.09 Å, where Hf had 6 S at 2.52 to 2.55 Å, and lies 0.4 Å off the site, and one S atom has moved 1.2 Å away from the defect's site, and two S have formed a bond of 2.08 Å.", "No run was made at a positive charge, since the search stops where PBEsol shows no level of the defect's own for more holes, so such a state isn't ruled out.", "The remaining notes are on the crystal's structure and ground state.", "The crystal lies 7 meV per atom above another structure of this formula, one from OQMD in space group Pnma too but with its atoms arranged differently."]}, "run_times": {"this_property": ["Our DFT code, r²SCAN DFPT permittivity and Born charges with their ground state (20 atoms, 36 k-points, further k-points of its own for the field's response): 2.1 min on 16 vCPUs (AMD EPYC).", "Our DFT code, RPA@r²SCAN dielectric matrix at one q-point with its ground state (20 atoms, 2 k-points, 1,942 empty bands, 150 eV screening cutoff): 1.7 min on 16 vCPUs (Intel Xeon).", "Our DFT code, DD-RSH-CAM single point (20 atoms, 24 k-points): 2.7 min on 16 vCPUs (AMD EPYC).", "Our DFT code, DD-RSH-CAM's screened stand-in single point with band energies (20 atoms, 24 k-points, bands at 5 k-points): 4.5 min on 16 vCPUs (AMD EPYC).", "Our DFT code, r²SCAN single point (20 atoms, 24 k-points): 33 s on 4 vCPUs (AMD EPYC).", "Our DFT code, HSE06 single point with band energies (20 atoms, 24 k-points, bands at 5 k-points): 4.3 min on 16 vCPUs (AMD EPYC).", "Our DFT code, r²SCAN single point with band energies (20 atoms, 54 k-points, bands at 4 k-points): 37 s on 4 vCPUs (AMD EPYC).", "Our DFT code, r²SCAN DFPT Γ-point phonons, permittivity and Born charges with their ground state (20 atoms, 36 k-points, further k-points of its own for the field's response): 3.1 min on 16 vCPUs (AMD EPYC).", "pydefect, finite-size charge corrections, 17 runs: 2 to 4 s each on 4 vCPUs (AMD EPYC), summing to 45 s.", "Its runs, timed or not, include those on the perfect crystal, and the semilocal search for the defect's structures."]}}